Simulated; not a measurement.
{"material": "amorphous SiO₂/largely crystalline HfO₂ with an oxide layer of 50% Nb and 50% P", "family": "dipole layers between amorphous silica and largely crystalline hafnia", "design": {"dopant": "P", "codopant": "Nb", "share": 50}, "added_cations_1e14_per_cm2": {"Nb": 3.63, "P": 3.63}, "method": "Learned potentials made this structure. NEP89 quenched the two films, and PET-MAD relaxed them, and then, with every mass set to 25 u, melted the middle of the stack at 5000 K, held it at 3200 K for 4.5 ps, cooled it to 1400 K in 9 ps and then to 100 K, and relaxed it. r²SCAN at 500 eV (PAW, Γ point, dipole correction) then relaxed it for up to 12 steps, towards 0.12 eV/Å. Atoms tagged 0 stayed where the potentials put them, and those tagged 2 moved as one body. The undoped stacks' and crystalline oxides' values were calculated beforehand in the DFT code, with the same PAW files. A threshold shift is the vacuum step of a blank, which is the same stack with a layer of HfO₂, less this stack's. In trials with P alone, no chain of bonds joined the silica to the hafnia in 3 of 16 cells. The shift of such a cell is that of two separate faces with the oxide between them, and not of a bonded gate stack.", "check_against_measurements": "This method missed its check: for six elements, differences between mean shifts were 0.32 V off, where 0.25 was allowed and predicting no change gives 0.44. That supports a large change's direction, and not its size. The other quantities are unchecked. No measured shift was compared for Nb. No measured shift was compared for P.", "limits": "There is no silicon channel, gate metal or fixed charge, and the layer was put at the interface by hand. The potentials have no explicit long-range electrostatics. PET-MAD's energies favour large dipoles more than r²SCAN's do, so it probably exaggerates differences between layers. The slab's free faces can set its gap. The melt's height is fixed by an assumed volume for each oxide, which the added thickness mostly repeats.", "note": "This is one small glass. Its step scatters from glass to glass by 0.6 to 1.2 V, depending on the layer, so only the mean of many is a prediction. A state's shares are as the DFT code divides it among the atoms, and another division would give other shares.", "zero_of_the_shifts": "The blank only adds HfO₂ to HfO₂, which should shift nothing, yet its vacuum step lies 0.26 ± 0.05 V from that of the stack with no layer, for an unknown cause. So the zero of these shifts is unsure by about that much, and those from the blank were mostly more negative than the measured ones.", "threshold_shift_of_all_cells_V": {"mean": -0.368, "standard_error": 0.099, "cells": 125, "mean_from_the_stack_with_no_layer": -0.098}, "r2SCAN": {"vacuum_step_hafnia_less_silica_eV": -1.905, "slab_gap_eV": 3.123, "highest_filled_state_shares": {"Si": 0.01, "O": 0.95, "Hf": 0.0, "P": 0.04, "Nb": 0.0}, "lowest_empty_state_shares": {"Si": 0.01, "O": 0.31, "Hf": 0.08, "P": 0.0, "Nb": 0.59}, "threshold_shift_V": -0.027, "largest_force_left_eV_per_angstrom": 0.178, "dopants": {"Nb": {"effective_coordination_number": 4.48, "oxygen_bond_angstrom": 1.916, "share_of_its_oxygens_on_Si": 0.11, "share_of_its_oxygens_on_Hf": 0.56}, "P": {"effective_coordination_number": 3.89, "oxygen_bond_angstrom": 1.537, "share_of_its_oxygens_on_Si": 0.38, "share_of_its_oxygens_on_Hf": 0.38}}, "Si_O_Si_bridges": 44, "oxygens_on_one_Si": 8, "O_O_bonds": 0}, "structure_from_the_learned_potentials": {"cell_angstrom": [10.5, 10.5, 30.0], "elements": "Si O O O O Si Si O O O Si O Si O O Si Si O Si Si O O O O O O O Si O O Si O O O O O O O Si O Si Si O O Si O Si O O O O Si O O O O Si O O O Si O O Si O O Si O O Si Si Si O Hf Hf O O O O O O O O Hf O Hf O O O O O Hf O Hf O Hf O O O O O Hf Hf O O Hf Hf O O O O O Hf Hf O O O O Hf Hf O O O O Hf Hf O O O O Hf Hf O O Hf Hf O Hf Hf O O O Hf O P Nb O O O P O P O O Nb O O O P O O O O Nb O O O Nb O O O O", "tags": "0000010110110111001010101011001011000011011001010110110111100001101001002212221211111122212121211221211122121112221111221221121112222221122122111111111111111111111111111111", "positions_angstrom": [[2.89, 8.423, 5.794], [7.888, 6.806, 6.142], [8.286, 2.009, 7.121], [9.665, 8.575, 5.646], [4.387, 8.602, 5.219], [10.45, 4.581, 14.103], [6.776, 9.222, 8.676], [4.007, 5.646, 8.725], [1.038, 5.243, 13.095], [8.072, 8.752, 7.812], [10.332, 10.174, 12.761], [0.129, 6.089, 10.612], [1.938, 3.24, 6.861], [8.362, 0.724, 10.342], [8.305, 6.552, 13.129], [9.118, 5.905, 9.967], [1.843, 8.073, 8.335], [3.144, 2.26, 6.382], [8.162, 7.816, 12.082], [1.388, 6.0, 6.336], [6.022, 1.873, 10.414], [4.971, 0.527, 5.629], [1.262, 9.442, 13.263], [1.742, 9.541, 5.437], [8.493, 4.618, 10.691], [8.966, 5.626, 8.331], [8.422, 7.28, 10.562], [8.92, 3.471, 11.718], [0.643, 9.047, 7.794], [0.4, 2.81, 6.557], [9.928, 1.204, 10.222], [2.182, 4.626, 6.098], [4.107, 9.31, 11.712], [9.311, 4.044, 13.139], [7.006, 9.18, 5.384], [5.868, 2.868, 6.073], [1.496, 6.551, 7.867], [10.315, 5.756, 6.038], [3.197, 8.083, 11.079], [6.317, 9.688, 10.096], [8.16, 8.385, 6.218], [7.149, 1.273, 11.328], [9.646, 5.754, 15.017], [10.125, 0.452, 6.166], [8.85, 5.644, 6.707], [4.13, 3.319, 9.81], [0.329, 9.528, 6.256], [2.211, 8.46, 9.842], [4.987, 1.571, 8.133], [10.088, 2.664, 10.909], [2.223, 7.203, 12.017], [9.874, 1.693, 7.138], [0.22, 0.2, 11.243], [6.376, 0.25, 12.331], [2.157, 7.042, 5.359], [6.59, 8.201, 12.218], [5.737, 9.434, 11.642], [2.346, 4.895, 10.734], [9.185, 9.013, 12.507], [5.635, 9.435, 7.549], [4.702, 1.822, 6.54], [6.578, 3.609, 8.435], [3.113, 8.473, 7.411], [1.394, 5.845, 11.625], [9.997, 0.772, 13.905], [1.97, 3.516, 8.446], [3.052, 4.4, 9.38], [10.328, 1.296, 8.623], [8.047, 4.34, 6.243], [5.462, 2.7, 9.207], [7.188, 3.207, 6.965], [5.518, 9.542, 5.935], [3.535, 2.122, 22.954], [0.034, 0.651, 24.347], [0.382, 8.85, 17.138], [7.03, 2.121, 22.958], [5.28, 4.608, 24.723], [5.286, 7.05, 24.774], [7.223, 0.274, 15.429], [5.286, 9.858, 24.72], [7.409, 9.279, 18.831], [5.662, 8.85, 16.645], [8.768, 8.996, 21.082], [5.426, 2.19, 19.26], [5.051, 0.684, 20.66], [0.068, 4.759, 20.648], [0.032, 4.649, 22.766], [0.029, 7.372, 22.961], [0.04, 9.9, 22.762], [8.973, 6.032, 20.401], [1.787, 9.855, 24.718], [7.69, 9.25, 16.659], [3.532, 4.65, 22.768], [3.311, 4.492, 20.654], [0.032, 2.124, 22.96], [7.155, 4.815, 20.638], [4.428, 0.757, 15.873], [3.533, 7.37, 22.964], [8.78, 4.609, 24.722], [6.75, 6.738, 19.47], [7.037, 7.368, 22.955], [1.476, 2.16, 19.17], [6.859, 10.078, 20.682], [1.935, 8.731, 21.152], [1.787, 1.797, 24.77], [3.535, 0.651, 24.345], [8.686, 7.768, 19.366], [8.779, 7.053, 24.781], [6.008, 5.314, 10.296], [5.349, 8.731, 21.178], [5.253, 6.069, 17.605], [3.539, 9.895, 22.763], [7.033, 5.902, 24.35], [8.781, 3.239, 23.249], [10.406, 3.58, 19.029], [2.054, 0.521, 20.18], [5.395, 3.544, 21.013], [6.826, 1.378, 17.832], [7.032, 0.653, 24.349], [8.782, 8.488, 23.246], [3.403, 2.992, 19.297], [1.78, 4.605, 24.722], [8.787, 9.862, 24.714], [9.095, 7.719, 17.421], [8.645, 2.321, 18.882], [1.782, 8.486, 23.246], [1.605, 3.277, 21.132], [0.06, 8.646, 19.194], [1.774, 5.669, 20.237], [5.28, 1.802, 24.776], [5.282, 3.241, 23.248], [5.286, 8.487, 23.247], [1.776, 7.047, 24.776], [7.033, 9.898, 22.765], [0.028, 5.901, 24.352], [3.689, 9.657, 20.343], [7.386, 1.405, 20.19], [1.784, 3.239, 23.246], [3.53, 5.9, 24.354], [4.191, 4.961, 15.188], [8.781, 1.801, 24.776], [7.034, 4.646, 22.767], [0.352, 9.934, 20.673], [8.727, 3.569, 21.104], [8.299, 6.51, 14.698], [10.453, 1.59, 15.815], [10.131, 1.071, 19.643], [1.193, 1.76, 17.236], [3.214, 9.01, 14.926], [5.248, 6.774, 18.954], [9.097, 2.304, 16.831], [5.258, 6.333, 9.567], [0.435, 3.331, 15.009], [4.485, 8.089, 18.907], [6.097, 1.618, 16.052], [4.2, 0.228, 18.441], [6.078, 7.38, 8.791], [4.416, 7.177, 10.588], [1.723, 9.172, 14.728], [5.123, 3.147, 17.285], [1.284, 10.374, 15.619], [9.534, 10.265, 16.761], [8.217, 7.973, 15.104], [5.564, 4.655, 16.128], [6.411, 3.167, 15.089], [7.139, 5.75, 15.307], [2.356, 8.946, 17.601], [4.002, 9.642, 16.886], [0.904, 8.002, 15.323], [7.766, 2.458, 12.186], [7.117, 3.751, 18.994], [4.659, 5.87, 20.052]]}, "structure_after_r2SCAN": {"cell_angstrom": [10.5, 10.5, 30.0], "elements": "Si O O O O Si Si O O O Si O Si O O Si Si O Si Si O O O O O O O Si O O Si O O O O O O O Si O Si Si O O Si O Si O O O O Si O O O O Si O O O Si O O Si O O Si O O Si Si Si O Hf Hf O O O O O O O O Hf O Hf O O O O O Hf O Hf O Hf O O O O O Hf Hf O O Hf Hf O O O O O Hf Hf O O O O Hf Hf O O O O Hf Hf O O O O Hf Hf O O Hf Hf O Hf Hf O O O Hf O P Nb O O O P O P O O Nb O O O P O O O O Nb O O O Nb O O O O", "tags": "0000010110110111001010101011001011000011011001010110110111100001101001002212221211111122212121211221211122121112221111221221121112222221122122111111111111111111111111111111", "positions_angstrom": [[2.89, 8.423, 5.794], [7.888, 6.806, 6.142], [8.286, 2.009, 7.121], [9.665, 8.575, 5.646], [4.387, 8.602, 5.219], [10.639, 4.539, 14.028], [6.776, 9.222, 8.676], [4.074, 5.641, 8.681], [1.138, 5.207, 12.964], [8.072, 8.752, 7.812], [10.6, 10.216, 12.606], [0.215, 6.196, 10.534], [1.938, 3.24, 6.861], [8.436, 0.762, 10.431], [8.633, 6.607, 12.963], [9.187, 5.988, 9.935], [1.843, 8.073, 8.335], [3.144, 2.26, 6.382], [8.363, 7.918, 11.996], [1.388, 6.0, 6.336], [6.042, 1.839, 10.387], [4.971, 0.527, 5.629], [1.58, 9.516, 12.948], [1.742, 9.541, 5.437], [8.583, 4.772, 10.778], [8.966, 5.626, 8.331], [8.526, 7.408, 10.455], [8.967, 3.552, 11.723], [0.643, 9.047, 7.794], [0.4, 2.81, 6.557], [9.973, 1.276, 10.209], [2.182, 4.626, 6.098], [4.242, 9.289, 11.644], [9.428, 3.951, 13.187], [7.006, 9.18, 5.384], [5.868, 2.868, 6.073], [1.496, 6.551, 7.867], [10.315, 5.756, 6.038], [3.289, 8.081, 11.055], [6.421, 9.725, 10.105], [8.16, 8.385, 6.218], [7.189, 1.342, 11.334], [9.889, 5.755, 14.921], [10.125, 0.452, 6.166], [8.85, 5.644, 6.707], [4.153, 3.329, 9.803], [0.329, 9.528, 6.256], [2.287, 8.447, 9.827], [4.987, 1.571, 8.133], [10.098, 2.747, 10.866], [2.304, 7.216, 12.001], [9.874, 1.693, 7.138], [0.395, 0.301, 11.114], [6.431, 0.314, 12.345], [2.157, 7.042, 5.359], [6.792, 8.279, 12.222], [5.863, 9.467, 11.648], [2.393, 4.938, 10.658], [9.421, 9.087, 12.404], [5.635, 9.435, 7.549], [4.702, 1.822, 6.54], [6.578, 3.609, 8.435], [3.113, 8.473, 7.411], [1.464, 5.893, 11.544], [10.358, 0.788, 13.795], [1.97, 3.516, 8.446], [3.093, 4.409, 9.33], [10.328, 1.296, 8.623], [8.047, 4.34, 6.243], [5.475, 2.691, 9.204], [7.188, 3.207, 6.965], [5.518, 9.542, 5.935], [4.248, 1.892, 22.623], [0.748, 0.422, 24.016], [0.886, 8.758, 16.784], [7.744, 1.892, 22.627], [5.993, 4.379, 24.392], [5.999, 6.82, 24.443], [7.737, 0.186, 14.997], [6.0, 9.629, 24.389], [7.984, 9.061, 18.596], [6.094, 8.77, 16.355], [9.462, 8.762, 20.763], [6.116, 1.915, 18.842], [5.719, 0.415, 20.226], [0.8, 4.625, 20.335], [0.745, 4.42, 22.435], [0.742, 7.143, 22.63], [0.753, 9.671, 22.431], [9.654, 5.812, 20.011], [2.5, 9.626, 24.386], [8.125, 9.367, 16.488], [4.245, 4.42, 22.437], [4.047, 4.241, 20.343], [0.746, 1.894, 22.629], [7.755, 4.614, 20.27], [4.873, 0.656, 15.374], [4.246, 7.141, 22.633], [9.494, 4.379, 24.391], [7.438, 6.498, 18.986], [7.75, 7.139, 22.624], [2.214, 1.935, 18.885], [7.524, 9.889, 20.391], [2.623, 8.484, 20.822], [2.5, 1.568, 24.439], [4.249, 0.422, 24.014], [9.324, 7.578, 19.017], [9.492, 6.824, 24.45], [6.114, 5.318, 10.232], [6.052, 8.517, 20.866], [5.667, 5.745, 17.398], [4.252, 9.666, 22.432], [7.746, 5.673, 24.02], [9.494, 3.009, 22.918], [11.19, 3.414, 18.765], [2.737, 0.27, 19.881], [6.089, 3.26, 20.718], [7.237, 0.862, 17.368], [7.745, 0.424, 24.018], [9.496, 8.259, 22.915], [4.104, 2.784, 18.964], [2.494, 4.376, 24.391], [9.5, 9.632, 24.383], [9.643, 7.679, 17.084], [9.429, 2.236, 18.758], [2.495, 8.257, 22.915], [2.33, 3.068, 20.819], [0.702, 8.467, 18.84], [2.546, 5.467, 19.951], [5.994, 1.572, 24.445], [5.995, 3.011, 22.918], [5.999, 8.257, 22.916], [2.49, 6.818, 24.445], [7.747, 9.669, 22.434], [0.741, 5.672, 24.021], [4.353, 9.39, 19.979], [8.038, 1.193, 19.778], [2.497, 3.01, 22.915], [4.243, 5.671, 24.022], [4.521, 4.711, 14.994], [9.494, 1.572, 24.445], [7.747, 4.417, 22.436], [1.038, 9.696, 20.349], [9.422, 3.354, 20.73], [8.583, 6.543, 14.529], [10.924, 1.533, 15.63], [10.842, 0.894, 19.428], [1.765, 1.627, 16.975], [3.616, 8.915, 14.436], [5.884, 6.503, 18.69], [9.599, 2.233, 16.708], [5.304, 6.327, 9.56], [0.77, 3.328, 14.886], [5.068, 7.771, 18.717], [6.548, 1.466, 15.602], [4.638, 0.041, 18.042], [6.066, 7.434, 8.814], [4.448, 7.069, 10.633], [2.13, 9.135, 14.354], [5.765, 2.885, 16.958], [1.795, 10.312, 15.324], [10.051, 10.235, 16.53], [8.5, 7.987, 14.95], [5.993, 4.475, 15.789], [6.842, 3.075, 14.7], [7.386, 5.765, 15.035], [2.904, 8.701, 17.156], [4.442, 9.56, 16.426], [1.285, 7.971, 14.916], [7.741, 2.601, 12.118], [7.742, 3.511, 18.664], [5.542, 5.594, 19.913]]}, "run_times": ["melt and quench of 2 cells with the learned potential PET-MAD, 64 runs (172 atoms): 2,159 to 6,848 s each on 4 vCPUs (AMD EPYC, Intel Xeon).", "r²SCAN relaxation, 127 runs (172 atoms): 137 to 785 s each on 16 vCPUs (AMD EPYC, Intel Xeon).", "HSE06 single point, 4 runs (172 atoms): 536 to 922 s each on 16 vCPUs (AMD EPYC, Intel Xeon)."]}